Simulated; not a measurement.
{"formula": "RuRhGaSn", "space_group": "F-43m", "property": "optical response and colour of a metal", "method": {"name": "r²SCAN", "program": "dft", "known_error": "In our tests on 21 metals, its reflectance near 633 nm missed the measured one by 4 percentage points in the median, but by 19 to 28 in copper, TiN and AuAl₂, and in an earlier test by 38 in VN."}, "notes": ["The spectrum is that of independent particles, without local fields or spin–orbit coupling. The free electrons' damping isn't calculated, but taken as 0.1 eV. The transitions between bands are smeared by 0.1 eV, and their lifetimes, which would smooth peaks and dips, are left out.", "A reflectance is a flat surface's at normal incidence, and the colour is that of its mirror reflection in daylight. They and ε are means over polarisations. The film is free-standing and has that mean ε, and the sunlight is AM1.5G. The sphere is far smaller than the wavelength, and a value for a range is a mean over photon energy. The dip is the lowest clear local minimum from 390 to 750 nm, and its place is only rough.", "The lowest plasmon is taken as the first energy at which ε₁ rises through zero with an ε₂ under 2, or under 5 if that zero is sharp. The strongest peak of energy loss can lie far higher. Over 8 eV ε₁ often grazes zero, so the plasmon can be many eV wide, and another zero could have counted. Its energy hasn't been tested against measurement."], "values": {"unscreened_plasma_energy_of_free_electrons_eV": 4.34, "lowest_plasmon_eV": 18.13, "interband_onset_eV": null, "reflectance_percent": {"450 nm": 40, "550 nm": 56, "633 nm": 50, "650 nm": 49}, "permittivity_at_633_nm": {"ε1": 6.4, "ε2": 20}, "dip_in_reflectance": {"wavelength_nm": 430, "reflectance_percent": 36}, "interband_ε2": {"0.5 eV": 38, "0.75 eV": 29, "1 eV": 25, "1.25 eV": 23, "1.5 eV": 20, "2 eV": 20, "3 eV": 12, "5 eV": 5.1}, "colour_CIELAB": {"L*": 79, "a*": -11, "b*": 12, "C*": 17}, "sunlight_absorbed_by_an_opaque_piece_percent": 46, "daylight_through_a_10_nm_film_percent": 21, "absorption_of_a_small_sphere_in_water_um2_per_um3": {"400 to 700 nm": 16, "700 to 1350 nm": 6.1}, "mean_interband_ε2_from_800_to_2500_nm": 26}, "structure": {"cell": {"a": 6.23}, "sites": [["Ru", "4a", 0, 0, 0], ["Rh", "4b", 0.5, 0.5, 0.5], ["Ga", "4c", 0.25, 0.25, 0.25], ["Sn", "4d", 0.75, 0.75, 0.75]], "relaxed_in": "r²SCAN", "starting_structure": "a calculated one from the Alexandria database"}, "ground_state": {"method": "r²SCAN", "program": "dft", "energy_above_hull_meV_per_atom": 92, "magnetic_order": "none"}, "notes_on_the_results": {"notes": ["The mean ε₁ first rises through zero at 1.09 eV, but with an ε₂ of 25 that is too damped to count as a plasmon. The lowest zero that is sharp, or has little loss, is the plasmon at 18.13 eV.", "Up to 8 eV, the mean ε₂ of the transitions between bands has local peaks of 24 at 2.2 eV, 15 at 3.3 eV and 14 at 6.7 eV. It is already over 1 at 0.3 eV, the lowest energy that is looked at, so no onset is given. A clear window, in which it stays under 1 just above the plasmon, is looked for only where the plasmon lies under 5 eV.", "Between 0.5 and 5 eV, a small sphere of it in water absorbs with its most prominent peak at 4.31 eV, where its cross-section for each volume is 48 μm² per μm³ and ε is 0.85 + 6.8i. The sphere's plasmon needs ε₁ near −3.5 and a small ε₂."]}, "run_times": {"this_property": ["r²SCAN single point with independent-particle optics (4 atoms, 1,024 k-points, 61 bands, k·p interpolation between the k-points): 26 s on 4 vCPUs (AMD EPYC)."]}}